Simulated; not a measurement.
{"formula": "NaLi3BaB6O12", "space_group": "R-3", "property": "surface energy and band edges", "of": {"face": "(1 0 -1 1)", "termination": "O, with Li at 0.28 Å, B at 1.12 Å, O at 1.22 Å, O at 1.92 Å and 2 O at 2.17 Å beneath it as cut"}, "method": {"name": "r²SCAN on a slab, with HSE06 for the band edges that are marked so", "program": "dft", "known_error": "In our tests on ten faces, ionisation energies were on average 0.4 eV off in HSE06 and 0.8 in r²SCAN, and up to 1.1 and 1.7 too low (MgO), and seven faces' affinities 0.3 and 0.4 eV off on average, and up to 0.9 and 1.2; the surface energy is untested."}, "notes": ["The band edges are the crystal's own, and leave out the face's states in the gap.", "The cut isn't flat, but goes round some atoms.", "The slab is bare and stoichiometric. A learned potential (PET-OMat) chose its cut and starting positions, from which r²SCAN relaxed it, with its middle held. A reconstruction may have been missed.", "The remaining notes are on the crystal's structure and ground state.", "The gap in r²SCAN is typically 20 to 30% too narrow, by our tests."], "structure": {"cell": {"a": 9.433, "c": 18.661}, "sites": [["Na", "6c", 0, 0, 0.1684], ["Li", "18f", 0.0456, 0.2737, 0.0534], ["Ba", "6c", 0, 0, 0.3512], ["B", "18f", 0.0135, 0.6082, 0.4178], ["B", "18f", 0.0229, 0.4949, 0.1617], ["O", "18f", 0.0154, 0.5135, 0.3647], ["O", "18f", 0.0198, 0.7958, 0.5371], ["O", "18f", 0.0368, 0.7976, 0.1193], ["O", "18f", 0.0785, 0.4913, 0.8952]], "relaxed_in": "r²SCAN", "starting_structure": "a calculated one from the Materials Project", "slab": {"atoms": 138, "thickness_A": 22.5, "surface_cell": {"a": 8.27, "b": 8.27, "gamma": 110.4}}}, "values": {"surface_energy_J_per_m2": 0.84, "ionisation_energy_eV": 6.97, "electron_affinity_eV": 1.0, "ionisation_energy_hse06_eV": 7.83, "electron_affinity_hse06_eV": 0.67, "gap_at_face_eV": 3.97, "filled_surface_states_above_valence_top_eV": 1.14, "empty_surface_states_below_conduction_bottom_eV": 0.86, "tensile_surface_stress_averaged_over_directions_N_per_m": 0.5, "outer_atoms_move_out_from_slab_middle_A": {"O": -0.06}}, "ground_state": {"method": "r²SCAN", "program": "dft", "energy_above_hull_meV_per_atom": 0, "magnetic_order": "none"}, "notes_on_the_results": {"notes": ["The cut breaks 9.4 Li–O (1.89 to 2.07 Å), 6.2 Ba–O (2.76 to 3.13 Å) and 6.2 Na–O (2.29 to 2.41 Å) bonds per nm², for the two new faces together."]}, "run_times": {"this_property": ["The learned potential PET-OMat, first guess at the structure, which DFT may not use (46 atoms): 11 s on 4 vCPUs (Intel Xeon).", "The learned potential PET-OMat, screening and relaxations of candidate slabs, 4 runs: from 5.5 min (at most 128 atoms, 1 face) to 36 min (at most 200 atoms, 10 faces) on 16 vCPUs (AMD EPYC), summing to 57 min.", "r²SCAN relaxation in a fixed cell, 7 runs (4 k-points, cell with vacuum): from 21 s (92 atoms, 6 steps) to 52 s (138 atoms, 7 steps) on 16 vCPUs (AMD EPYC), summing to 4.5 min.", "r²SCAN single point, 13 runs: from 10 s (46 atoms, 36 k-points) to 47 s (138 atoms, 9 k-points, cell with vacuum) on 16 vCPUs, summing to 5.3 min.", "r²SCAN single point with band energies, 3 runs (138 atoms, 9 k-points, cell with vacuum): from 56 s (bands at 6 k-points) to 1.9 min (bands at 20 k-points) on 16 vCPUs (AMD EPYC), summing to 4.3 min.", "r²SCAN single point with band energies, 2 runs (46 atoms, bands at 1 k-point): 12 s (16 k-points) and 13 s (3×3×3 k-mesh) on 4 vCPUs (AMD EPYC).", "HSE06 single point, 4 runs: from 21 s (46 atoms, 16 k-points) to 91 s (92 atoms, 4 k-points, cell with vacuum) on 16 vCPUs, summing to 4.2 min.", "Together these used 20 vCPU-hours.", "These runs were for 4 cuts of its faces together."]}}